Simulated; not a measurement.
{"formula": "CsTaB2O6", "space_group": "Pmn2_1", "property": "point defect", "of": {"defect": "interstitial Ta"}, "method": {"name": "r²SCAN supercell at one k-point, searched from several starting structures in PBEsol, corrected for its size, and set against HSE06's band edges", "program": "VASP 6.6.1, with our DFT code for the band edges and the permittivity, and pydefect 0.10.1 for the correction"}, "notes": ["Charges from +5 to +1 were calculated, in a supercell of 80 atoms whose images lie 10.9 Å apart. There, at one mean-value k-point, away from Γ, VASP relaxed 14 defect structures with PBEsol, and then, with r²SCAN, the best at each charge that the defect held. A relaxation stops, often at its first step in the second functional, once it is predicted to gain under 4 meV more in the first or 8 meV in the second, and that gain is counted. One that runs out of steps may have up to 50 meV left. The size correction (after Kumagai and Oba) uses a static permittivity of 10 to 22 by axis.", "The band edges are HSE06's, by our DFT code, 4.9 eV apart. Aligned by the mean electrostatic potential, HSE06's valence-band top lies 0.74 eV below r²SCAN's, and its conduction-band bottom 0.24 eV above r²SCAN's, whose gap is 3.95 eV with the supercell's settings. These values leave out spin–orbit coupling, which narrows the ground state's gap by 0.05 eV. Unless it is said below, a deep level stays put while those edges move, so its depth changes by that edge's shift.", "Each charge's spin was chosen at a k-point that splits degenerate levels, and in PBEsol unless another came close there, so a higher one may be the true one. Only its likeliest places were calculated, so a lower one may have been missed. Only the nearest neighbours are listed, so longer bonds may be left out.", "The remaining notes are on the crystal's structure and ground state.", "In a wide-gap oxide of Ti, V, Nb, Ta, Mo or W, the gap in r²SCAN is typically 0 to 15% below the measured edge of absorption, by our tests."], "caution": "Some of these results are doubtful; see the notes after them.", "values": {"stable_charges": null, "transition_levels": null, "formation_energy_with_fermi_level_at_valence_band_top_eV": null, "formation_energy_with_fermi_level_in_mid_gap_eV": null}, "structure": {"cell": {"a": 7.606, "b": 3.91, "c": 9.834}, "sites": [["Cs", "2a", 0, -0.0164, 0], ["Ta", "2a", 0, 0.5592, 0.3852], ["B", "4b", 0.1626, 0.4938, 0.6741], ["O", "2a", 0, 0.0382, 0.3827], ["O", "2a", 0, 0.4806, 0.7402], ["O", "4b", 0.1756, 0.5334, 0.5378], ["O", "4b", 0.1914, 0.5368, 0.2517]], "relaxed_in": "r²SCAN", "starting_structure": "a measured one from the Crystallography Open Database"}, "ground_state": {"method": "r²SCAN", "program": "our DFT code", "energy_above_hull_meV_per_atom": 0, "magnetic_order": "none"}, "notes_on_the_results": {"notes": ["The defect's levels aren't settled, since at a charge of +5 and +3 the whole cell rearranged. Started from the same rearrangement, the perfect supercell gains nothing that matters in PBEsol, so the rearrangement is the defect's own, and reaches too far for this cell.", "The study goes on without counting those runs of the defect, so none of the numbers below is settled. As the Fermi level rises through the gap, the defect's charge goes from +5 to +4, then +3, then +2, then +1, then 0. (+5/+4) lies 1.03 eV above the valence-band top and 3.90 eV below the conduction-band bottom. (+4/+3) lies 2.02 eV above the valence-band top and 2.92 eV below the conduction-band bottom. (+3/+2) lies 3.34 eV above the valence-band top and 1.60 eV below the conduction-band bottom. (+2/+1) lies 3.87 eV above the valence-band top and 1.07 eV below the conduction-band bottom. (+1/0) isn't settled: at a charge of 0, its electron might trap itself in so polar a crystal, and no distortion that would trap it was calculated. It isn't known whether the defect can turn negative.", "At a charge of +3, with two unpaired electrons and 83% of the atoms' spin on one Ta, it has 7 O at 1.98 to 2.27 Å. At a charge of +2, with one unpaired electron and 82% of the atoms' spin on one Ta, it has 7 O at 2.02 to 2.31 Å and 1 B at 2.21 Å. At a charge of +4, with one unpaired electron and 81% of the atoms' spin on one Ta, it has 7 O at 1.96 to 2.27 Å. At a charge of +1, it has 7 O at 2.03 to 2.27 Å and 2 B at 2.21 Å. At a charge of +5, it has 7 O at 1.86 to 2.19 Å.", "Formation energy, not settled: 2.35 eV with the Fermi level in mid-gap (−8.11 eV at the valence-band top and 7.03 eV or less at the conduction-band bottom), under the conditions of growth that favour the defect most, with a chemical potential, counted from the element at 0 K, of −1.04 eV for Ta, in equilibrium with solid TaBO₄ from the Materials Project, solid Cs₃Ta₅O₁₄ from the Materials Project and solid TaB from the Materials Project. Under the conditions that favour it least, it costs 7.55 eV more. Where the energy is below zero, the defect would form until it had moved the Fermi level.", "At a charge of +4 the defect can capture an electron from the conduction-band bottom, which frees 2.92 eV. Its luminescence isn't settled, since its levels aren't, so these numbers are only for information. The atoms then move, by 2.9 amu^½ Å in mass-weighted distance, and give 1.21 eV to phonons, so the emission peaks at 1.71 eV. Of that relaxation, 0.54 eV is the correction for the cell's size, mostly for the ions' polarisation beyond it. The motion and its forces are only those within the cell. By the forces that set off that motion, the phonons' mean energy is 80 meV, and so the Huang–Rhys factor is 15. That makes the band 0.73 eV wide at half its height in the cold, and 0.77 eV at 300 K. The two states' parabolas cross 0.61 eV up, which is the classical barrier to capture without light. Any error in HSE06's gap passes into these energies.", "At a charge of +5, +3 and +1 at least one starting structure didn't settle, or rearranged the whole cell, and is left out. Where Ta has a partly filled d or f shell, its levels are less sure, since r²SCAN misplaces such a shell. At a charge of +5 the correction for the cell's size is 4.6 eV. It takes the charge as a point, and hasn't been tested here at so high a charge, so what rests on that state is less sure than usual.", "These further numbers aren't settled. States at a charge of +5 and +3 aren't counted, since the whole cell rearranged. If they are counted, then by r²SCAN's own states, at +5, +4, +3, +2 and +1, (+5/+3) lies 2.05 eV above the valence-band top, and (+3/+2) lies 1.39 eV below the conduction-band bottom. The formation energy in mid-gap is then 2.14 eV, under the conditions of growth that favour the defect most. With a calculated band mass of 0.73 free-electron masses, a hydrogen-like model would bind the electron at a charge of 0 by roughly 0.057 eV."], "on_the_method": {"known_error": "This sort of defect wasn't checked systematically, but donors' levels deeper than 0.1 eV were 0.4 eV from measured ones on average, and anion vacancies' 0.6 eV; formation energies were 0.5 eV off for Schottky and Frenkel pairs, nearly all in halides, and a like calculation of neutral oxygen vacancies was 0.8 eV off."}}, "run_times": {"this_property": ["Our DFT code, r²SCAN single point (20 atoms, 36 k-points): 14 s on 4 vCPUs (AMD EPYC).", "Our DFT code, HSE06 single point with band energies (20 atoms, 20 k-points, bands at 3 k-points): 68 s on 16 vCPUs (AMD EPYC).", "Our DFT code, r²SCAN single point with band energies (20 atoms, 72 k-points, bands at 4 k-points): 21 s on 4 vCPUs (AMD EPYC).", "Our DFT code, r²SCAN DFPT Γ-point phonons, permittivity and Born charges with their ground state (20 atoms, 36 k-points, further k-points of its own for the field's response): 64 s on 16 vCPUs (AMD EPYC).", "pydefect, finite-size charge corrections, 24 runs: 2 to 3 s each on 4 vCPUs (AMD EPYC), summing to 63 s.", "Its runs, timed or not, include those on the perfect crystal, and any on an element, but not those behind its hull of competing phases."]}}